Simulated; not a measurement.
{"formula": "Ti3Ni3Pt2", "space_group": "Pmmm", "property": "magnetic ground state among collinear orders", "method": {"name": "r²SCAN", "program": "dft", "known_error": "On metals with no moment on V to Ni or in an f shell in our tests, it told rightly whether a magnet has a net moment or is an antiferromagnet in 4 of 7, gave moments to 7 of 18 that have no magnetic order, and made weak magnets' moments several times too large. Its competing phases and elements may have used any of our builds. Put on one zero, their energies agreed within 0.13 meV per atom in nine of ten, but about one magnetic run in fifty ended in another state."}, "notes": ["The moments are spins alone, and a site's is that within a sphere whose radius is about 0.4 of its atom's shortest bond.", "A label such as Ti1 counts that element's sites, in the structure's order.", "The values with spin–orbit coupling rest on a further run, with no atom moved and the spins started along c. All the others leave it out.", "The polarisation is averaged over about 0.1 eV.", "Moments that are too large can reverse the polarisation's sign, as they do in iron.", "In our tests r²SCAN made most magnetic metals' net moments too large, a few by over half. A weak moment can be several times too large, and even a large one may not be real."], "caution": "Some of these results are doubtful; see the notes after them.", "values": {"magnetic_order": "ferromagnetic", "kind_of_order_is_decided_in_this_method": false, "net_moment_μB_per_formula_unit": 1.74, "magnetisation_T": 0.19, "site_moments_μB": {"Ti1": 0.6, "Ti2": 0.25, "Ni1": 0.03, "Ni2": 0.27, "Ni3": 0.1}, "spin_polarisation_at_fermi_level_percent": 1, "with_spin_orbit": {"sizes_of_spin_moments_μB": {"Ti": {"from": 0.24, "to": 0.58}, "Ni": {"from": 0.04, "to": 0.25}}, "net_spin_moment_μB_per_formula_unit": 1.67}, "without_it_on_the_same_k_points": {"sizes_of_spin_moments_μB": {"Ti": {"from": 0.24, "to": 0.59}, "Ni": {"from": 0.03, "to": 0.24}}, "net_spin_moment_μB_per_formula_unit": 1.68}, "list_of_orders": [{"order": "spins opposed in all of the Ti2–Ti2 pairs at 3.58 Å, none of the Ti1–Ti1 pairs at 3.73 Å and none at 3.78 Å", "energy_meV_per_magnetic_atom": -0.2}, {"order": "parallel spins", "energy_meV_per_magnetic_atom": 0}, {"order": "spins opposed in none of the Ti2–Ti2 pairs at 3.58 Å, all of the Ti1–Ti1 pairs at 3.73 Å and none at 3.78 Å (no moment on Ni)", "energy_meV_per_magnetic_atom": 4.6}]}, "structure": {"cell": {"a": 3.73, "b": 3.781, "c": 7.681}, "sites": [["Ti", "1a", 0, 0, 0], ["Ti", "2r", 0, 0.5, 0.2671], ["Ni", "1c", 0, 0, 0.5], ["Ni", "1f", 0.5, 0.5, 0], ["Ni", "1h", 0.5, 0.5, 0.5], ["Pt", "2s", 0.5, 0, 0.2583]], "relaxed_in": "r²SCAN", "starting_structure": "a calculated one from the Alexandria database"}, "ground_state": {"method": "r²SCAN", "program": "dft", "energy_above_hull_meV_per_atom": 83}, "notes_on_the_results": {"notes": ["By their coarse meshes of k-points, the list's energies can be several meV off.", "The magnetic order is undecided, since the lowest states are too close to rank with confidence. One of them has opposed spins and no net moment, and the values are for another.", "This is the lowest state found from 23 collinear starts. The list's distances and energies, per magnetic atom, are from rougher runs with fewer k-points, on the structure relaxed from parallel spins. With the full k-points, and relaxed only where that promised a gain, the best other state lies 0.4 meV per magnetic atom higher. The list leaves out further states, from +7.8 up. The atoms that count as magnetic here are 1/3 of the Ti."]}}